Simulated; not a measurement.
{"formula": "Sr10(PO4)6S", "space_group": "P-3", "property": "thermal expansion", "method": {"name": "the quasi-harmonic approximation to first order (Grüneisen's relation), by finite displacements in r²SCAN", "program": "The DFT code for the forces and stresses, with our own scripts for the phonons and their sums", "known_error": "In our test of r²SCAN on 31 insulators without moments, mostly simple and all bonded in three dimensions, the mean coefficient near 300 K was typically 9% from the measured one, and nine in ten were within 20%, while the seven whose axes were compared, all uniaxial, were typically 1 × 10⁻⁶/K off along an axis and 4 at worst, which a crystal that expands more may exceed."}, "notes": ["The phonons are frozen waves at 2 special wavevectors, in supercells of up to 82 atoms, with the crystal pulled and pushed by up to 0.8%.", "The modes and the stiffness are kept as at 0 K, so above 300 K a real crystal's coefficient usually rises further than these do.", "The full quasi-harmonic approximation, which lets the crystal soften as it swells, tends to overshoot in insulators. Here the full approximation takes each frequency as a straight line in the strain. In our test on seven cubic crystals, a fifth to a third of its rise over the first-order value came from that simplification.", "The listed modes are at the volume of 0 K, and their Grüneisen parameters are for pressure from all sides. A single mode's is less sure than a group's, above all at a low frequency.", "Left out are defects, melting and other changes of phase, and any anharmonicity beyond the modes' shift with strain.", "A mean coefficient is over the directions, and at one temperature unless a range is named. The bulk moduli are Reuss's bound. Those at 0 and 300 K are the static lattice's at those temperatures' volumes, so they have only the softening that comes from swelling. The modes are grouped by frequency, and their Grüneisen parameters are weighted by heat capacity. Those, the thermal pressures and any compliances are at the volume of 0 K with zero-point motion, and the mean coefficient is the thermal pressure over three times the modulus there.", "The remaining notes are on the crystal's structure and ground state.", "The gap in r²SCAN is typically 20 to 30% too narrow, by our tests."], "caution": "Some of these results are doubtful; see the notes after them.", "structure": {"cell": {"a": 9.825, "c": 7.216}, "sites": [["Sr", "2d", "1/3", "2/3", 0.0192], ["Sr", "2d", "1/3", "2/3", 0.5212], ["Sr", "6g", 0.0133, 0.2584, 0.7583], ["P", "6g", 0.0299, 0.3993, 0.2527], ["O", "6g", 0.0661, 0.312, 0.4056], ["O", "6g", 0.0999, 0.3813, 0.0694], ["O", "6g", 0.1135, 0.5778, 0.2936], ["O", "6g", 0.1495, 0.6697, 0.7613], ["S", "1a", 0, 0, 0]], "relaxed_in": "r²SCAN", "starting_structure": "a measured one from the Crystallography Open Database"}, "values": {"mean_linear_expansion_at_300_K_1e-6_per_K": 11.6, "expansion_by_axis_at_300_K_1e-6_per_K": {"a": 11.7, "b": 11.7, "c": 11.4}, "thermal_pressure_by_axis_at_300_K_MPa_per_K": {"a": 2.5, "b": 2.5, "c": 2.9}, "compliances_at_0_K_per_TPa": {"S11 + S12": 7.64, "S13": -2.66, "S33": 8.65}, "mean_linear_expansion_by_temperature_1e-6_per_K": {"100 K": 7.2, "200 K": 10.4, "300 K": 11.6, "400 K": 12.2, "500 K": 12.5, "700 K": 12.9, "1000 K": 13.2, "1300 K": 13.3}, "mean_linear_expansion_from_300_to_1000_K_1e-6_per_K": 12.7, "fully_quasi_harmonic_expansion_at_300_K_1e-6_per_K": 12.3, "mean_gruneisen_parameter_at_300_K": 1.3, "mean_frequency_by_third_of_the_modes_cm-1": {"lowest": 116, "middle": 290, "highest": 829}, "gruneisen_parameter_by_third_of_the_modes": {"lowest": 1.5, "middle": 1.4, "highest": 0.3}, "part_of_mean_expansion_by_third_of_the_modes_1e-6_per_K": {"lowest": 6.1, "middle": 5.1, "highest": 0.4}, "thermal_pressure_at_300_K_MPa_per_K": 2.6, "zero_point_swelling_percent_of_volume": 0.73, "volume_at_300_K_Å3_per_atom": 14.93, "density_at_300_K_g_per_cm3": 4.01, "static_bulk_modulus_GPa": 78, "bulk_modulus_at_0_K_GPa": 75, "bulk_modulus_at_300_K_GPa": 73, "heat_capacity_at_constant_pressure_at_300_K_J_per_K_mol_atoms": 18.2, "specific_heat_at_300_K_J_per_g_K": 0.504, "calculated_wavevectors": [{"at": "M", "percent_of_zone": 50.0, "modes_as_cm-1_and_gruneisen_parameter": [[38, 0.4], [40, 0.4], [50, -0.1], [53, 1.8], [59, 1.3], [61, 0.6], [68, 0.8], [74, 0.7], [84, 0.9], [85, 1.9], [91, 1.2], [93, 1.7], [98, 0.7], [98, 1.6], [103, 1.4], [105, 1.9], [105, 1.1], [111, 1.4], [114, 1.8], [114, 2.1], [114, 1.3], [115, 1.4], [123, 1.1], [125, 1.7], [127, 1.6], [131, 1.5], [132, 1.1], [136, 1.2], [137, 1.5], [143, 1.4], [143, 2.0], [145, 1.8], [148, 2.9], [150, 2.4], [154, 1.4], [158, 2.0], [166, 2.5], [166, 1.7], [169, 2.1], [172, 1.85], [179, 2.02], [181, 1.44], [182, 1.39], [183, 1.68], [184, 1.94], [186, 1.9], [192, 2.11], [199, 1.78], [201, 1.42], [204, 2.38], [210, 2.0], [213, 2.02], [215, 2.01], [216, 2.21], [217, 1.79], [220, 1.98], [221, 2.18], [222, 1.73], [228, 1.81], [230, 1.98], [235, 1.78], [244, 1.82], [248, 1.76], [248, 1.78], [249, 1.74], [249, 1.62], [257, 1.63], [265, 1.21], [274, 1.39], [414, 0.51], [415, 0.49], [418, 0.52], [420, 0.43], [428, 0.58], [429, 0.5], [431, 0.54], [432, 0.6], [437, 0.56], [441, 0.48], [446, 0.61], [451, 0.63], [547, 0.2], [547, 0.2], [548, 0.2], [562, 0.23], [563, 0.26], [564, 0.27], [564, 0.28], [566, 0.26], [574, 0.24], [574, 0.29], [576, 0.3], [577, 0.26], [578, 0.24], [587, 0.27], [588, 0.27], [589, 0.29], [592, 0.3], [594, 0.32], [936, 0.39], [936, 0.39], [938, 0.39], [938, 0.39], [939, 0.39], [939, 0.39], [1004, 0.42], [1004, 0.38], [1013, 0.32], [1013, 0.4], [1015, 0.45], [1017, 0.4], [1018, 0.41], [1023, 0.42], [1024, 0.41], [1029, 0.37], [1035, 0.41], [1038, 0.39], [1039, 0.38], [1044, 0.44], [1048, 0.41], [1085, 0.43], [1087, 0.4], [1101, 0.43]]}, {"at": "L", "percent_of_zone": 50.0, "modes_as_cm-1_and_gruneisen_parameter": [[46, 0.9], [59, 0.3], [66, 1.2], [70, 0.5], [70, 0.7], [78, 2.3], [79, 1.3], [84, 1.5], [86, 1.2], [91, 1.7], [91, 0.8], [98, 1.0], [100, 1.2], [101, 2.0], [104, 1.1], [108, 1.4], [108, 1.4], [111, 1.9], [116, 2.4], [117, 1.7], [120, 2.1], [120, 1.4], [124, 1.7], [130, 1.2], [132, 1.9], [135, 1.4], [137, 1.1], [138, 2.1], [141, 2.2], [141, 1.7], [143, 1.6], [144, 2.7], [146, 1.9], [148, 2.3], [155, 2.1], [162, 1.9], [164, 2.0], [165, 1.5], [167, 2.1], [168, 1.5], [169, 1.8], [169, 2.5], [173, 1.82], [182, 1.71], [187, 1.51], [190, 1.27], [196, 1.34], [196, 2.26], [202, 1.37], [209, 2.16], [210, 1.84], [214, 1.96], [217, 2.07], [219, 1.95], [219, 2.22], [220, 1.85], [222, 1.69], [226, 1.64], [229, 1.63], [231, 1.7], [235, 2.14], [241, 1.48], [242, 1.82], [245, 1.51], [248, 1.81], [250, 1.69], [252, 1.61], [256, 1.49], [260, 1.51], [416, 0.44], [420, 0.53], [423, 0.44], [424, 0.47], [429, 0.6], [429, 0.58], [432, 0.5], [435, 0.56], [436, 0.55], [436, 0.59], [446, 0.59], [447, 0.64], [551, 0.23], [552, 0.23], [552, 0.22], [555, 0.2], [559, 0.22], [562, 0.24], [566, 0.28], [568, 0.28], [573, 0.25], [574, 0.29], [576, 0.28], [577, 0.27], [583, 0.28], [584, 0.29], [587, 0.29], [587, 0.29], [590, 0.29], [591, 0.29], [936, 0.39], [936, 0.39], [938, 0.39], [938, 0.4], [939, 0.39], [939, 0.39], [1001, 0.44], [1004, 0.43], [1011, 0.36], [1013, 0.43], [1014, 0.37], [1016, 0.39], [1016, 0.41], [1021, 0.45], [1024, 0.4], [1029, 0.35], [1032, 0.4], [1032, 0.44], [1055, 0.42], [1056, 0.41], [1064, 0.4], [1073, 0.36], [1084, 0.4], [1091, 0.4]]}]}, "measured": ["Measured: volume 14.65 Å³/atom (diffraction)."], "ground_state": {"method": "r²SCAN", "program": "dft", "energy_above_hull_meV_per_atom": 0, "magnetic_order": "none"}, "notes_on_the_results": {"notes": ["As a check, a set that samples the zone more coarsely (one special wavevector, in a supercell of 82 atoms) gives a mean coefficient of 11.8 × 10⁻⁶/K and a mean Grüneisen parameter of 1.33, both at 300 K. Along an axis the two sets' coefficients differ by up to 1.3 × 10⁻⁶/K. Both sets were chosen from the lattice alone, since none of the learned potentials could guide the choice.", "In the coarser set of wavevectors, the Grüneisen parameters of the groups of modes differ by up to 0.03, and their mean frequencies by up to 2%.", "Modes with a negative Grüneisen parameter cancel under 1% of what the rest adds to the mean coefficient. In the coarser set that share is 0%.", "In DFT the crystal has no imaginary mode at the wavevectors that were calculated for these numbers, at the volume that it has at rest. But in the learned potentials PET-OMAD, PET-MAD and PET-OMat, which relax the structure in place of DFT, the crystal has imaginary modes of 32i, 41i and 34i cm⁻¹ at rest or under a slight strain. None of the distortions that DFT tried, which a separate search in learned potentials chose and which were frozen in with nothing relaxed, lowers its energy by as much as 0.3 meV per atom. If it has a very soft mode after all, so few wavevectors miss what that adds.", "A separate calculation of its harmonic spectrum, by frozen waves, found no imaginary mode at its own wavevectors."]}, "run_times": {"this_property": ["The learned potential PET-OMAD, relaxation, and quasi-harmonic phonons in supercells (41-atom unit cell): 4.9 min on 16 vCPUs (AMD EPYC).", "The learned potential PET-MAD, relaxation, and quasi-harmonic phonons in supercells (41-atom unit cell): 12 min on 16 vCPUs (AMD EPYC).", "The learned potential PET-OMat, relaxation, and quasi-harmonic phonons in supercells (41-atom unit cell): 4.9 min on 16 vCPUs (AMD EPYC).", "The learned potential PET-MAD, search for soft phonons and shears in small supercells, with nothing relaxed (41-atom unit cell, 4 irreducible q-points): 91 s on 4 vCPUs (Intel Xeon).", "The learned potential PET-OMat, search for soft phonons and shears in small supercells, with nothing relaxed (41-atom unit cell, 4 irreducible q-points): 66 s on 4 vCPUs (Intel Xeon).", "r²SCAN single point, 642 runs: from 10 s (41 atoms, 48 k-points) to 46 s (82 atoms, 12 k-points) on 16 vCPUs, summing to 4.9 h.", "Together these used 84 vCPU-hours."]}}